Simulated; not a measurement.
{"formula": "RbCl", "space_group": "Fm-3m", "property": "an insulator's quasiparticle gap, with spin–orbit coupling", "method": {"name": "G₀W₀ with spin–orbit coupling, starting from the crystal as relaxed in r²SCAN+rVV10", "program": "dft", "run_in": "G₀W₀ with spin–orbit coupling", "as_run": ["G₀W₀ from r²SCAN, by the DFT code, on the structure that r²SCAN+rVV10 relaxed in the DFT code, with the screening's full dependence on frequency and without phonons. Each band edge is then moved as spin–orbit coupling moves it in r²SCAN."], "by_quantity": ["band gap, least direct gap: G₀W₀ from r²SCAN, plus r²SCAN's shift by spin–orbit coupling"], "in_general": "One step of many-body perturbation theory corrects the band edges, usually r²SCAN's. With elements beyond Ni, each then moves as spin–orbit coupling moves it in r²SCAN. Excitons and phonons are left out. On 23 heavy-atom crystals it missed measured gaps by 0.2 eV on average and 0.9 at worst, mostly too wide. Beyond those, CsF's was 0.8 too narrow. Copper's filled d levels make gaps about 1 eV too narrow, probably partly because our basis is incomplete. The DFT code calculates the quasiparticle levels, and r²SCAN's with and without the coupling. Our own scripts extrapolate the first in plane waves and k-points, interpolate them onto the crystal's denser bands, and add the coupling's effect.", "caveats": ["No parameter was fitted to measurement, but r²SCAN is G₀W₀'s usual start here because it came nearest to measured gaps in tests, which may have included this crystal."]}, "notes": ["G₀W₀ from r²SCAN, by the DFT code, on the structure that r²SCAN+rVV10 relaxed in the DFT code, with the screening's full dependence on frequency and without phonons. Each band edge is then moved as spin–orbit coupling moves it in r²SCAN."], "structure": {"cell": {"a": 6.547}, "sites": [["Rb", "4a", 0, 0, 0], ["Cl", "4b", 0.5, 0.5, 0.5]], "relaxed_in": "r²SCAN+rVV10", "starting_structure": "a measured one from the Crystallography Open Database"}, "values": {"band_gap_by_G₀W₀_plus_r²SCAN's_shift_by_spin–orbit_coupling_in_eV": 8.28, "least_direct_gap_by_G₀W₀_plus_r²SCAN's_shift_by_spin–orbit_coupling_in_eV": 8.28, "excess_of_the_least_direct_gap_over_the_band_gap_by_G₀W₀_plus_r²SCAN's_shift_by_spin–orbit_coupling_in_eV": 0}, "notes_on_the_results": {"notes": ["Band gap in G₀W₀, with spin–orbit coupling: 8.28 eV, direct, at Γ. Other k-points, in another valley or along a flat band, lie so near an edge in energy that whether the gap is direct is too close to tell. Without the coupling the band gap is 8.32 eV. The steps and the error that follow are of that gap.", "In r²SCAN without rVV10, G₀W₀'s two edge states lie 5.65 eV apart. With bare exact exchange in place of r²SCAN's exchange and correlation they would lie 13.2 eV apart, so screening takes back 4.8 eV. The quasiparticles' weights Z are 0.82 at the top and 0.88 at the bottom.", "Convergence: 64 k-points, with the screening and the empty bands cut off at 100 eV, give an unconverged 7.96 eV. Extrapolating the mesh, from 27 and 64 points, changes that by −0.01 eV. Extrapolating the basis, by runs with harder PAW files and cutoffs of up to 400 eV on a coarser mesh, and by a remainder that is fitted to higher cutoffs in small cells, changes it by +0.38 eV. The numerical error is about ±0.06 eV, mostly from the basis."], "on_the_method": {"caveats": ["The numerical error is about ±0.06 eV, mostly from the basis."], "uncertainty_of_the_calculation": {"band gap": "0.06 eV"}}}, "run_times": {"this_calculation": ["G₀W₀@r²SCAN quasiparticle energies with their ground state, 6 runs (2 atoms): from 4 s (3×3×3 k-mesh, 167 bands, 100 eV screening cutoff) to 4.6 min (2×2×2 k-mesh, 1,283 bands, 400 eV screening cutoff) on 4 vCPUs (Intel Xeon), summing to 5.6 min.", "r²SCAN+rVV10 single point with band energies (2 atoms, 5×5×5 k-mesh, bands at 7 k-points): 2 s on 4 vCPUs (AMD EPYC).", "r²SCAN single point, 2 runs (2 atoms): 1 s (5×5×5 k-mesh) and 2 s (8×8×8 k-mesh) on 4 vCPUs (Intel Xeon).", "r²SCAN single point with band energies, 2 runs (2 atoms, 5×5×5 k-mesh): 1 s (bands at 47 k-points) and 1 s (bands at 2 k-points) on 4 vCPUs (Intel Xeon).", "r²SCAN+SOC single point with band energies (2 atoms, 5×5×5 k-mesh, with a search for the band edges over many further k-points): 13 s on 4 vCPUs (Intel Xeon).", "Together these used 24 vCPU-minutes."]}}